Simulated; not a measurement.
{"material": "amorphous SiO₂/largely crystalline HfO₂ with an oxide layer of 75% Ti and 25% Ge", "family": "dipole layers between amorphous silica and largely crystalline hafnia", "design": {"dopant": "Ti", "codopant": "Ge", "share": 25}, "added_cations_1e14_per_cm2": {"Ge": 1.81, "Ti": 5.44}, "method": "Learned potentials made this structure. NEP89 quenched the two films, and PET-MAD relaxed them, and then, with every mass set to 25 u, melted the middle of the stack at 5000 K, held it at 3200 K for 4.5 ps, cooled it to 1400 K in 9 ps and then to 100 K, and relaxed it. r²SCAN at 500 eV (PAW, Γ point, dipole correction) then relaxed it for up to 12 steps, towards 0.12 eV/Å. Atoms tagged 0 stayed where the potentials put them, and those tagged 2 moved as one body. The undoped stacks' and crystalline oxides' values were calculated beforehand in the DFT code, with the same PAW files. A threshold shift is the vacuum step of a blank, which is the same stack with a layer of HfO₂, less this stack's.", "check_against_measurements": "This method missed its check: for six elements, differences between mean shifts were 0.32 V off, where 0.25 was allowed and predicting no change gives 0.44. That supports a large change's direction, and not its size. The other quantities are unchecked. No measured shift was compared for Ge. Measured with Ti alone, in other stacks: about +0.25 V for 1 nm of its oxide (Maeng et al., Applied Physics Letters 96, 082905, 2010).", "limits": "There is no silicon channel, gate metal or fixed charge, and the layer was put at the interface by hand. The potentials have no explicit long-range electrostatics. PET-MAD's energies favour large dipoles more than r²SCAN's do, so it probably exaggerates differences between layers. The slab's free faces can set its gap. The melt's height is fixed by an assumed volume for each oxide, which the added thickness mostly repeats.", "note": "This is one small glass. Its step scatters from glass to glass by 0.6 to 1.2 V, depending on the layer, so only the mean of many is a prediction. A state's shares are as the DFT code divides it among the atoms, and another division would give other shares.", "zero_of_the_shifts": "The blank only adds HfO₂ to HfO₂, which should shift nothing, yet its vacuum step lies 0.26 ± 0.05 V from that of the stack with no layer, for an unknown cause. So the zero of these shifts is unsure by about that much, and those from the blank were mostly more negative than the measured ones. This layer's mean shift is negative from the blank and positive from the stack with no layer, so the calculation doesn't show which way it moves a threshold.", "threshold_shift_of_all_cells_V": {"mean": -0.078, "standard_error": 0.054, "cells": 124, "mean_from_the_stack_with_no_layer": 0.187}, "r2SCAN": {"vacuum_step_hafnia_less_silica_eV": -1.602, "slab_gap_eV": 3.302, "highest_filled_state_shares": {"Si": 0.0, "O": 0.95, "Hf": 0.04, "Ti": 0.0, "Ge": 0.0}, "lowest_empty_state_shares": {"Si": 0.0, "O": 0.22, "Hf": 0.02, "Ti": 0.74, "Ge": 0.01}, "threshold_shift_V": 0.059, "largest_force_left_eV_per_angstrom": 0.109, "dopants": {"Ge": {"effective_coordination_number": 3.97, "oxygen_bond_angstrom": 1.766, "share_of_its_oxygens_on_Si": 0.25, "share_of_its_oxygens_on_Hf": 0.12}, "Ti": {"effective_coordination_number": 4.32, "oxygen_bond_angstrom": 1.869, "share_of_its_oxygens_on_Si": 0.24, "share_of_its_oxygens_on_Hf": 0.52}}, "Si_O_Si_bridges": 43, "oxygens_on_one_Si": 10, "O_O_bonds": 0}, "structure_from_the_learned_potentials": {"cell_angstrom": [10.5, 10.5, 29.0], "elements": "Si O Si Si Si O O O O Si O O Si O O O O O Si O O Si O O Si Si O Si O Si O O O O Si O O Si O Si O O O Si Si O Si Si Si O Si O O O Si O O O O O O O O Si O O O O O Si O O Hf O Hf O O O O O O Hf O O O Hf Hf O Hf O O Hf Hf Hf O O Hf O Hf O O Hf Hf Hf O Hf O O O Hf O O Hf Hf Hf O O O O O O Hf O O Hf O O O O O O O O O O Hf O O Hf Hf O O O O O O O Ti O Ti O O Ti O O Ti Ti Ge O O Ge O Ti O O O O O", "tags": "000010011100010000011100110110011101101110000110110000111001101111001000221212122212212122222111211121122122221122122121122111222221111112111111111111111111111111111111", "positions_angstrom": [[8.664, 9.329, 6.294], [10.185, 8.838, 6.234], [7.684, 6.596, 6.148], [7.259, 2.282, 8.574], [7.786, 8.492, 11.611], [2.057, 10.131, 6.216], [5.978, 1.662, 7.78], [2.793, 5.082, 11.056], [4.313, 6.612, 12.46], [2.83, 2.427, 9.113], [9.453, 3.037, 5.301], [3.985, 9.291, 7.691], [4.941, 5.082, 6.321], [10.315, 0.03, 9.884], [10.035, 4.465, 7.55], [1.264, 8.725, 8.279], [8.048, 9.364, 7.815], [1.68, 3.224, 8.347], [7.469, 8.053, 8.614], [4.473, 0.983, 12.122], [3.697, 7.349, 9.831], [10.151, 9.4, 14.556], [6.226, 5.941, 5.804], [8.746, 0.332, 5.684], [5.334, 4.347, 9.203], [3.979, 6.15, 10.935], [8.416, 2.32, 7.458], [9.03, 0.675, 10.701], [4.263, 3.145, 9.261], [5.539, 1.998, 6.234], [4.389, 0.881, 5.964], [9.235, 8.136, 15.111], [0.578, 8.121, 10.71], [7.954, 1.447, 9.767], [3.386, 0.126, 7.005], [2.212, 2.506, 10.625], [0.531, 4.664, 10.044], [2.026, 5.938, 6.168], [8.157, 10.023, 11.407], [3.806, 10.14, 11.368], [6.82, 3.73, 9.119], [6.88, 1.986, 5.311], [7.811, 8.13, 5.546], [4.512, 8.522, 8.992], [0.859, 4.606, 8.464], [9.443, 1.605, 11.976], [8.749, 1.556, 13.475], [1.22, 8.806, 6.658], [1.614, 3.969, 11.09], [5.297, 5.33, 10.469], [9.922, 4.499, 5.921], [8.8, 5.603, 5.526], [1.813, 5.718, 7.769], [5.887, 7.891, 8.473], [0.088, 7.781, 12.215], [0.926, 3.704, 12.499], [5.724, 0.171, 17.956], [4.932, 5.23, 7.924], [3.539, 5.602, 5.702], [2.341, 10.087, 10.576], [6.291, 6.705, 14.734], [0.9, 5.006, 5.405], [4.814, 9.652, 10.171], [1.029, 9.4, 9.816], [7.8, 7.85, 10.141], [8.967, 7.693, 12.333], [4.967, 3.49, 6.01], [1.839, 7.519, 5.915], [0.454, 9.013, 13.188], [8.409, 1.913, 5.887], [7.998, 6.759, 7.762], [3.024, 1.074, 8.248], [6.248, 5.219, 22.173], [7.36, 3.469, 21.883], [7.176, 1.723, 18.457], [10.081, 10.467, 21.685], [4.179, 7.948, 15.379], [7.691, 1.72, 23.697], [0.017, 1.883, 16.605], [4.882, 1.717, 23.649], [10.08, 3.462, 21.681], [3.584, 10.466, 23.272], [0.776, 5.19, 20.075], [2.112, 10.466, 21.88], [7.362, 10.472, 21.884], [1.57, 0.752, 16.646], [0.997, 1.716, 22.162], [5.962, 5.178, 19.892], [0.998, 8.717, 22.165], [2.44, 8.718, 23.695], [2.439, 1.719, 23.688], [8.836, 3.467, 23.27], [0.998, 5.215, 22.163], [9.956, 3.44, 19.573], [5.601, 6.345, 17.666], [3.739, 9.109, 12.624], [6.249, 8.721, 22.171], [8.726, 5.15, 19.724], [1.931, 8.507, 18.446], [3.083, 6.799, 18.055], [4.832, 10.47, 21.689], [4.532, 6.808, 19.544], [9.743, 3.634, 16.207], [8.836, 10.469, 23.272], [7.693, 5.218, 23.699], [7.308, 8.904, 18.395], [10.134, 1.718, 23.642], [4.883, 5.218, 23.648], [2.11, 6.967, 21.881], [6.246, 1.72, 22.172], [5.933, 1.732, 20.034], [7.13, 1.476, 13.227], [3.585, 6.966, 23.273], [3.582, 3.467, 23.272], [9.894, 0.125, 19.602], [10.079, 6.966, 21.681], [4.882, 8.716, 23.645], [3.144, 3.945, 17.905], [2.439, 5.216, 23.694], [0.428, 4.157, 17.89], [8.351, 3.334, 17.883], [8.838, 6.967, 23.273], [7.692, 8.723, 23.699], [0.634, 1.794, 20.046], [4.366, 3.42, 19.514], [8.214, 5.299, 16.302], [4.831, 6.967, 21.688], [10.134, 5.215, 23.638], [4.831, 3.467, 21.69], [2.111, 3.468, 21.877], [10.134, 8.712, 23.641], [0.774, 8.608, 20.101], [3.35, 5.208, 19.98], [5.978, 8.636, 19.878], [8.133, 7.065, 18.244], [9.766, 6.999, 19.608], [4.169, 5.017, 15.643], [7.36, 6.97, 21.888], [4.438, 0.009, 19.573], [7.334, 5.198, 18.246], [3.419, 1.65, 19.505], [8.82, 8.845, 19.816], [8.632, 1.795, 19.861], [6.364, 8.658, 16.612], [9.202, 2.879, 14.326], [0.633, 6.926, 18.13], [5.658, 3.208, 17.766], [4.913, 9.625, 16.305], [9.204, 0.196, 14.263], [4.302, 3.27, 16.243], [5.15, 2.636, 14.694], [0.836, 10.257, 18.229], [10.466, 4.876, 13.506], [8.708, 5.518, 13.678], [0.881, 9.818, 15.522], [1.923, 5.266, 18.513], [8.167, 6.584, 14.949], [5.016, 6.484, 15.984], [3.294, 9.826, 17.382], [6.446, 8.381, 12.499], [5.443, 1.287, 13.61], [0.669, 6.385, 12.748], [4.914, 7.99, 13.401], [5.196, 10.385, 14.695], [8.356, 0.11, 18.034], [0.484, 4.806, 15.191], [3.1, 1.943, 16.147], [3.458, 8.685, 19.776]]}, "structure_after_r2SCAN": {"cell_angstrom": [10.5, 10.5, 29.0], "elements": "Si O Si Si Si O O O O Si O O Si O O O O O Si O O Si O O Si Si O Si O Si O O O O Si O O Si O Si O O O Si Si O Si Si Si O Si O O O Si O O O O O O O O Si O O O O O Si O O Hf O Hf O O O O O O Hf O O O Hf Hf O Hf O O Hf Hf Hf O O Hf O Hf O O Hf Hf Hf O Hf O O O Hf O O Hf Hf Hf O O O O O O Hf O O Hf O O O O O O O O O O Hf O O Hf Hf O O O O O O O Ti O Ti O O Ti O O Ti Ti Ge O O Ge O Ti O O O O O", "tags": "000010011100010000011100110110011101101110000110110000111001101111001000221212122212212122222111211121122122221122122121122111222221111112111111111111111111111111111111", "positions_angstrom": [[8.664, 9.329, 6.294], [10.185, 8.838, 6.234], [7.684, 6.596, 6.148], [7.259, 2.282, 8.574], [7.773, 8.44, 11.592], [2.057, 10.131, 6.216], [5.978, 1.662, 7.78], [2.763, 5.068, 11.007], [4.256, 6.591, 12.429], [2.831, 2.426, 9.113], [9.453, 3.037, 5.301], [3.985, 9.291, 7.691], [4.941, 5.082, 6.321], [10.286, 0.028, 9.843], [10.035, 4.465, 7.55], [1.264, 8.725, 8.279], [8.048, 9.364, 7.815], [1.68, 3.224, 8.347], [7.469, 8.053, 8.614], [4.354, 0.988, 12.074], [3.686, 7.347, 9.815], [10.002, 9.352, 14.526], [6.226, 5.941, 5.804], [8.746, 0.332, 5.684], [5.333, 4.34, 9.198], [3.953, 6.132, 10.902], [8.416, 2.32, 7.458], [9.003, 0.64, 10.679], [4.266, 3.135, 9.271], [5.539, 1.998, 6.234], [4.389, 0.881, 5.964], [9.116, 8.056, 15.046], [0.546, 8.126, 10.69], [7.925, 1.427, 9.765], [3.386, 0.126, 7.005], [2.191, 2.494, 10.619], [0.496, 4.647, 10.038], [2.026, 5.938, 6.168], [8.159, 9.963, 11.375], [3.744, 10.134, 11.324], [6.825, 3.733, 9.113], [6.88, 1.986, 5.311], [7.811, 8.13, 5.546], [4.512, 8.522, 8.992], [0.859, 4.606, 8.464], [9.407, 1.538, 11.978], [8.618, 1.463, 13.423], [1.22, 8.806, 6.658], [1.589, 3.955, 11.072], [5.284, 5.322, 10.464], [9.922, 4.499, 5.921], [8.8, 5.603, 5.526], [1.813, 5.718, 7.769], [5.887, 7.891, 8.473], [0.06, 7.813, 12.195], [0.892, 3.716, 12.485], [5.568, 0.06, 17.797], [4.932, 5.23, 7.924], [3.539, 5.602, 5.702], [2.296, 10.097, 10.533], [6.179, 6.594, 14.626], [0.9, 5.006, 5.405], [4.789, 9.658, 10.16], [0.996, 9.401, 9.791], [7.799, 7.794, 10.129], [8.947, 7.616, 12.306], [4.967, 3.49, 6.01], [1.839, 7.519, 5.915], [0.324, 9.086, 13.139], [8.409, 1.913, 5.887], [7.998, 6.759, 7.762], [3.024, 1.074, 8.248], [6.039, 5.098, 22.008], [7.15, 3.348, 21.717], [6.999, 1.619, 18.296], [9.872, 10.346, 21.52], [4.054, 7.873, 15.236], [7.481, 1.599, 23.531], [-0.103, 1.82, 16.525], [4.672, 1.595, 23.483], [9.871, 3.341, 21.516], [3.374, 10.345, 23.106], [0.579, 5.099, 19.918], [1.902, 10.344, 21.714], [7.152, 10.35, 21.718], [1.435, 0.694, 16.575], [0.787, 1.595, 21.997], [5.766, 5.061, 19.74], [0.789, 8.595, 21.999], [2.23, 8.596, 23.529], [2.23, 1.598, 23.522], [8.627, 3.345, 23.104], [0.789, 5.094, 21.998], [9.764, 3.33, 19.421], [5.417, 6.223, 17.514], [3.678, 9.091, 12.562], [6.04, 8.599, 22.006], [8.531, 5.033, 19.573], [1.739, 8.388, 18.28], [2.899, 6.683, 17.893], [4.623, 10.348, 21.523], [4.332, 6.691, 19.388], [9.584, 3.563, 16.074], [8.626, 10.348, 23.106], [7.483, 5.096, 23.534], [7.136, 8.802, 18.258], [9.924, 1.596, 23.476], [4.673, 5.097, 23.482], [1.901, 6.845, 21.716], [6.036, 1.598, 22.007], [5.74, 1.617, 19.866], [7.017, 1.402, 13.083], [3.375, 6.844, 23.108], [3.372, 3.345, 23.106], [9.7, 0.026, 19.439], [9.87, 6.844, 21.516], [4.673, 8.595, 23.479], [2.975, 3.841, 17.74], [2.23, 5.095, 23.528], [0.258, 4.057, 17.771], [8.169, 3.231, 17.717], [8.629, 6.846, 23.107], [7.483, 8.602, 23.533], [0.437, 1.693, 19.888], [4.181, 3.298, 19.357], [8.096, 5.235, 16.183], [4.622, 6.846, 21.523], [9.925, 5.093, 23.472], [4.622, 3.346, 21.524], [1.902, 3.347, 21.711], [9.925, 8.591, 23.475], [0.588, 8.445, 19.932], [3.154, 5.088, 19.821], [5.782, 8.534, 19.717], [7.94, 6.958, 18.115], [9.588, 6.881, 19.441], [3.993, 4.935, 15.475], [7.151, 6.849, 21.723], [4.243, -0.122, 19.394], [7.152, 5.089, 18.104], [3.234, 1.527, 19.299], [8.641, 8.742, 19.664], [8.433, 1.694, 19.706], [6.199, 8.53, 16.479], [9.0, 2.762, 14.314], [0.435, 6.815, 17.946], [5.479, 3.112, 17.617], [4.775, 9.546, 16.185], [9.009, 0.114, 14.264], [4.134, 3.195, 16.11], [5.075, 2.564, 14.623], [0.712, 10.178, 18.151], [10.508, 4.97, 13.462], [8.706, 5.439, 13.597], [0.726, 9.717, 15.52], [1.741, 5.154, 18.353], [8.057, 6.502, 14.838], [4.86, 6.384, 15.828], [3.169, 9.727, 17.273], [6.427, 8.346, 12.47], [5.352, 1.235, 13.532], [0.748, 6.483, 12.785], [4.86, 7.981, 13.339], [5.147, 10.294, 14.579], [8.191, 0.006, 17.878], [0.42, 4.735, 15.156], [2.965, 1.84, 15.976], [3.257, 8.56, 19.622]]}, "run_times": ["melt and quench of 2 cells with the learned potential PET-MAD, 64 runs (168 atoms): 2,078 to 5,121 s each on 4 vCPUs (AMD EPYC, Intel Xeon).", "r²SCAN relaxation, 128 runs (168 atoms): 101 to 669 s each on 16 vCPUs (AMD EPYC, Intel Xeon).", "HSE06 single point, 4 runs (168 atoms): 376 to 597 s each on 16 vCPUs (AMD EPYC)."]}